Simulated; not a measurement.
{"formula": "CaRh4B4", "space_group": "P4_2/n", "property": "orbital make-up of the electronic states", "method": {"name": "r²SCAN, with Löwdin's projections of the states", "program": "our DFT code", "known_error": "In our tests on 61 crystals, our DFT code and VASP agreed within 0.05 eV on a centre and 1 point on a share nine times in ten, but another choice of orbitals often changes a share by 10 to 60% of itself, and typically moves a centre by 0.1 eV, or by 0.3 for an early metal's d and 0.7 for a metal's p."}, "notes": ["Our DFT code projects the states on free atoms' orbitals, made orthogonal by Löwdin's method, and our own script averages over energy, so counts and shares are approximate.", "A shell's centre is the mean energy of the middle 80% of its filled states, over all its element's atoms, and its marks are the means around their 10% and 90% points. Its count includes its share of the bonds, so a formally empty shell has one too.", "Energies are from the Fermi level, and states are counted down to −12 eV, or −17 for B 2p. A shell may have gaps between its marks, so its centre is a mean and needn't be a level. Weight in a distant band can pull a mark far out, and the centre too.", "Densities of states are of both spins, and are converged to about 5%, except beside narrow peaks and in dips. Those at the Fermi level are averaged over about 0.1 eV, so beside a steep edge they take in its tail.", "The rest of the states lies in shells that aren't named, such as most elements' outer s, or in no orbital, as between the atoms. Most metals' empty p shells aren't projected on, so their neighbours' counts and shares take in part of that weight.", "The empty d shell of Ca is projected on for the shares, and not for the counts.", "The d shell of Ca is wide enough to take in part of the neighbours' states, so its weight at the Fermi level can be too high."], "structure": {"origin_choice": 2, "cell": {"a": 7.433, "c": 4.03}, "sites": [["Ca", "2a", 0.25, 0.25, 0.25], ["Rh", "8g", 0.1007, 0.6352, 0.1401], ["B", "8g", 0.0429, 0.9128, 0.1414]], "relaxed_in": "r²SCAN", "starting_structure": "a calculated one from the Alexandria database"}, "values": {"filled_shells": {"Rh 4d": {"electrons_per_atom": 8.2, "centre_eV": -3.51, "lower_mark_eV": -6.4, "upper_mark_eV": -1.1}, "B 2p": {"electrons_per_atom": 2.4, "centre_eV": -4.53, "lower_mark_eV": -7.7, "upper_mark_eV": -1.4}}, "states_at_the_fermi_level_per_eV_per_atom": 0.38, "mean_states_per_eV_per_atom_in_ranges_from_the_fermi_level": {"−1.5 to 0 eV": 0.5, "−0.3 to 0 eV": 0.47, "0 to 0.3 eV": 0.3, "0 to 1.5 eV": 0.31}, "shares_at_the_fermi_level_percent": {"Rh 4d": 63, "B 2p": 21, "Ca 3d": 6, "the rest": 10}, "states_at_the_fermi_level_per_eV_per_atom_of_its_element": {"Ca 3d": 0.19, "Rh 4d": 0.54, "B 2p": 0.18}}, "ground_state": {"method": "r²SCAN", "program": "our DFT code", "energy_above_hull_meV_per_atom": 11, "magnetic_order": "none"}, "notes_on_the_results": {"notes": ["Within 1.5 eV of the Fermi level the density of states, per eV and atom and averaged over about 0.1 eV, is highest (0.81) at −1.25 eV. Within 1.5 eV of the Fermi level it is lowest (0.15) at −0.60 eV."]}, "run_times": {"this_property": ["Our DFT code, r²SCAN single point with density of states, 2 runs (18 atoms, 225 k-points, 1,296-point k-mesh for the density of states): 25 to 27 s each on 16 vCPUs (AMD EPYC).", "Of these, the runs added for the analysis of the shells (methods run: r²SCAN) used 7.2 vCPU-minutes.", "Of these, the runs added for the analysis of the Fermi level (methods run: r²SCAN) used 6.7 vCPU-minutes.", "A calculation may also rest on runs that weren't added for it."]}}